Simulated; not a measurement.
{"formula": "NaTl2YF6", "space_group": "C2/m", "property": "effective masses", "method": {"name": "r²SCAN without spin–orbit coupling or phonons, as the bare bands' conductivity masses, averaged over each edge's carriers at 300 K", "program": "The DFT code and BoltzTraP2 26.3.1", "known_error": "Without spin–orbit coupling, masses in compounds of Tl, Pb, Bi, Po or At can be far off, and in our tests on two lead chalcogenides were about four times the measured ones or more."}, "notes": ["A carrier's mass is the harmonic mean over directions.", "The distance to the next band is the least at one k-point, among the states within 0.1 eV of the edge.", "Spin–orbit coupling on its heavy atoms can change the masses markedly.", "Coordinates of k are in the reciprocal axes of the conventional cell.", "The remaining notes are on the crystal's structure and ground state.", "The gap of a halide in r²SCAN is typically 25 to 35% too narrow, by our tests.", "With spin–orbit coupling a gap in r²SCAN is usually too narrow, so it needn't be nearer the real one than the gap without."], "caution": "Some of these results are doubtful; see the notes after them.", "structure": {"cell": {"a": 10.776, "b": 6.21, "c": 6.275, "beta": 125.51}, "sites": [["Na", "2a", 0, 0, 0], ["Tl", "4i", 0.2504, 0, 0.7584], ["Y", "2d", 0, 0.5, 0.5], ["F", "4i", 0.2563, 0, 0.315], ["F", "8j", 0.034, 0.2548, 0.7762]], "relaxed_in": "r²SCAN", "starting_structure": "a calculated one from the Alexandria database"}, "values": {"electron_mass_mₑ": 0.5, "electron_masses_by_direction_mₑ": {"normal to the bc plane": 0.29, "along b": 0.78, "along c": 0.79}, "electron_density_of_states_mass_mₑ": 0.56, "effective_density_of_conduction_states_at_300_K_per_cm3": 1e+19, "conduction_bottom_at": "zone-boundary point k = (1, 0, 0)", "distance_to_the_next_conduction_band_eV": 1.19, "hole_mass_mₑ": 2.4, "hole_masses_by_direction_mₑ": {"along b": 2.1, "at 13° from [10−1]": 2.3, "at 22° from [101]": 2.8}, "hole_density_of_states_mass_mₑ": 9.2, "effective_density_of_valence_states_at_300_K_per_cm3": 7e+20, "valence_top_at": "zone-boundary point k = (0.5, 0.5, −0.5)", "distance_to_the_next_valence_band_eV": 0.0}, "ground_state": {"method": "r²SCAN", "program": "dft", "energy_above_hull_meV_per_atom": 37, "magnetic_order": "none"}, "notes_on_the_results": {"notes": ["HSE06 puts the valence top at zone-boundary point k = (1, 0, 0), so the holes' masses may differ from these.", "The remaining notes are on the crystal's structure and ground state.", "The crystal's relaxation began in space group P2_1/c with 20 atoms in the primitive cell, and ended within 0.03 Å of the higher symmetry of space group C2/m."]}, "run_times": {"this_property": ["r²SCAN single point with band energies (10 atoms, 60 k-points, bands at 88 k-points): 7 s on 4 vCPUs (AMD EPYC).", "r²SCAN single point with band energies, 4 runs (10 atoms, 60 k-points): from 5 s (bands at 320 k-points) to 11 s (bands at 295 k-points) on 16 vCPUs, summing to 31 s.", "BoltzTraP2, band interpolation and Boltzmann transport (10 atoms, 3 bands, 612 irreducible k-points): 6 s on 4 vCPUs (Intel Xeon).", "Together these used 9.1 vCPU-minutes."]}}